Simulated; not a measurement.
{"series": "Exchange of hydroxide, oxide or water for H₃PO₄, to give Ge(IV) with n × phosphate, at a net charge of −1", "what_changes": "the number of ligands, n", "about": "These values are gathered from the members' own records, and the series may have further members that aren't given here. A pair of members is compared in the methods that have both. The methods disagree on it if two put it in opposite orders, each by more than any stated margin, and it's otherwise too close to tell if one is within that margin. Signs are counted likewise. A percentage is null where the mean size is within the margin. Agreement between methods doesn't show that they're right.", "quantities": [{"quantity": "log₁₀ K of exchange, with 12 outer waters", "methods_and_checks": ["Single points in def2-TZVPD and SMD water, with any CCSD(T) in a local approximation (DLPNO) and near its basis limit, on B3LYP-D4's structures and vibrations of the lowest forms that a learned potential proposed, at 25 °C. Any CCSD(T) has ωB97M-V's outer waters. All methods share their arrangements, which scatter by about 6 kJ/mol a solute, so small differences between members may be chance. We found too few measured constants of this sort to check it. As a rough guide, this is the check of our binding constants. Against 553 binding constants that were measured, or follow from measured constants, ωB97M-V's values with 12 outer waters were 2.5 powers of ten off on average (50% of their mean size), with a mean error of +1.8."], "members": [{"member": "n = 1", "note": "[Ge(OH)₅]⁻ + H₃PO₄ ⇌ [Ge(HPO₄)(OH)₃]⁻ + 2 H₂O.", "ωB97M-V": 4.0, "PBE0-D3(BJ)": 4.6, "r²SCAN-D4": 0.8, "CCSD(T)": 6.6}, {"member": "n = 2", "note": "[Ge(HPO₄)(OH)₃]⁻ + H₃PO₄ + H₂O ⇌ [Ge(H₂PO₄)₂(OH)₃(H₂O)]⁻.", "ωB97M-V": 5.5, "PBE0-D3(BJ)": 3.2, "r²SCAN-D4": 6.7}], "agreement": {"margin": 0.5, "all methods": {"on_each_member's_sign": {"agree": 2, "disagree": 0}, "on_each_pair's_order": {"agree": 0, "disagree": 1}}, "PBE0-D3(BJ) against ωB97M-V": {"on_each_member's_sign": {"agree": 2, "disagree": 0}, "on_each_pair's_order": {"agree": 0, "disagree": 1}, "mean_difference": -0.85, "mean_absolute_difference_as_percent_of_the_mean_size": 30.5, "mean_absolute_difference_in_changes_between_members_as_percent_of_their_mean_size": 193.3}, "r²SCAN-D4 against ωB97M-V": {"on_each_member's_sign": {"agree": 2, "disagree": 0}, "on_each_pair's_order": {"agree": 1, "disagree": 0}, "mean_difference": -1.0, "mean_absolute_difference_as_percent_of_the_mean_size": 46.3, "mean_absolute_difference_in_changes_between_members_as_percent_of_their_mean_size": 293.3}}}, {"quantity": "log₁₀ K of exchange, with no outer waters", "methods_and_checks": ["Single points in def2-TZVPD and SMD water, with any CCSD(T) in a local approximation (DLPNO) and near its basis limit, on B3LYP-D4's structures and vibrations of the lowest forms that a learned potential proposed, at 25 °C. Each species' form was chosen by ωB97M-V, allowing for outer waters, and so needn't be its lowest without them, or in another method. We found too few measured constants of this sort to check it. As a rough guide, this is the check of our binding constants. Against 553 binding constants that were measured, or follow from measured constants, ωB97M-V's values with no outer waters were 9.3 powers of ten off on average (185% of their mean size), with a mean error of +9.3."], "members": [{"member": "n = 1", "note": "[Ge(OH)₅]⁻ + H₃PO₄ ⇌ [Ge(HPO₄)(OH)₃]⁻ + 2 H₂O.", "ωB97M-V": 10.8, "PBE0-D3(BJ)": 11.9, "r²SCAN-D4": 9.9, "LC-ωPBE-D3(BJ)": 12.3, "CCSD(T)": 13.4}, {"member": "n = 2", "note": "[Ge(HPO₄)(OH)₃]⁻ + H₃PO₄ ⇌ [Ge(H₂PO₄)₂(OH)₃]⁻.", "ωB97M-V": 3.4, "PBE0-D3(BJ)": 2.9, "r²SCAN-D4": 4.3, "LC-ωPBE-D3(BJ)": 2.7, "CCSD(T)": 1.0}], "agreement": {"margin": 0.5, "all methods": {"on_each_member's_sign": {"agree": 2, "disagree": 0}, "on_each_pair's_order": {"agree": 1, "disagree": 0}}, "PBE0-D3(BJ) against ωB97M-V": {"on_each_member's_sign": {"agree": 2, "disagree": 0}, "on_each_pair's_order": {"agree": 1, "disagree": 0}, "mean_difference": 0.3, "mean_absolute_difference_as_percent_of_the_mean_size": 11.3, "mean_absolute_difference_in_changes_between_members_as_percent_of_their_mean_size": 21.6}, "r²SCAN-D4 against ωB97M-V": {"on_each_member's_sign": {"agree": 2, "disagree": 0}, "on_each_pair's_order": {"agree": 1, "disagree": 0}, "mean_difference": 0.0, "mean_absolute_difference_as_percent_of_the_mean_size": 12.7, "mean_absolute_difference_in_changes_between_members_as_percent_of_their_mean_size": 24.3}, "LC-ωPBE-D3(BJ) against ωB97M-V": {"on_each_member's_sign": {"agree": 2, "disagree": 0}, "on_each_pair's_order": {"agree": 1, "disagree": 0}, "mean_difference": 0.4, "mean_absolute_difference_as_percent_of_the_mean_size": 15.5, "mean_absolute_difference_in_changes_between_members_as_percent_of_their_mean_size": 29.7}, "CCSD(T) against ωB97M-V": {"on_each_member's_sign": {"agree": 2, "disagree": 0}, "on_each_pair's_order": {"agree": 1, "disagree": 0}, "mean_difference": 0.1, "mean_absolute_difference_as_percent_of_the_mean_size": 35.2, "mean_absolute_difference_in_changes_between_members_as_percent_of_their_mean_size": 67.6}}}, {"quantity": "the product's shortest bond from the centre to that ligand, in Å", "methods_and_checks": ["B3LYP-D4 in C-PCM water, with no outer waters. Each species' form was chosen by ωB97M-V, allowing for outer waters, and so needn't be its lowest without them, or in another method."], "members": [{"member": "n = 1", "note": "In [Ge(HPO₄)(OH)₃]⁻.", "B3LYP-D4": 1.788}, {"member": "n = 2", "note": "In [Ge(H₂PO₄)₂(OH)₃]⁻.", "B3LYP-D4": 1.93}]}]}